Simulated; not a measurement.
{"material": "amorphous Zn₅₅Sn₄₅ oxide", "family": "amorphous oxide semiconductors", "design": {"base": "Sn", "second": "Zn", "second_percent": 55, "third": null, "third_percent": 0, "fourth": null, "fourth_percent": 0}, "nominal_atomic_percent": {"O": 59.18, "Sn": 18.37, "Zn": 22.45}, "method": "One cell of this glass, which learned potentials quenched from the melt and DFT then relaxed. One cell's values scatter about the glass's. Springs kept the hot anions from pairing. So fast a quench leaves more disorder than a real glass has, and the composition may really crystallise or unmix. VASP then calculated the cells in r²SCAN+rVV10 at one k-point, without spin. A cell counts as relaxed if no force is over 0.15 eV/Å. A learned potential proposes how the ions follow a strain or a field, and directions in which it slides are pinned. That can leave one cell's modulus a fifth too high. The moduli are Voigt's averages, an upper bound. Neighbours are counted within 1.32 times the cation's usual distance to its three nearest anions, and their means are over the cations. The mean bond length averages each kind of bond's median. The formation energy is from the elements' crystals and molecules, whose runs had their own cutoff and k-meshes, with no correction. The electrons' responses are plain r²SCAN's. ε∞ is from our DFT code, by perturbation theory on a 3×3×3 mesh, with the cells as VASP had relaxed them. The ions' part of κ is VASP's, with Born charges from a finite field at one k-point. The spectrum is VASP's, of independent electrons on a 3×3×3 mesh, with the empty bands raised by HSE06's shift. Tauc's line is fitted where α is 30,000 to 200,000 per cm, and no gap is given where it ends well below the cells' lowest transitions. The index is at 633 nm, from our DFT code's ε∞, with that spectrum's dispersion.", "check_against_measurements": {"summary": "Against measurements on dense films and bulk glasses of oxides and oxynitrides, this method's mean error, and its root-mean-square error in a change, were: density 1% low and 5% (45 cases); Young's modulus 18% low and 21% (29 cases); index 1% high and 3% (34 cases); dielectric constant κ 3% low and 37% (76 cases); Tauc gap 13% low and 23% (31 cases, and 1 with no value). Over amorphous materials of all sorts, they were 1% high and 2% for 50 bond lengths, and 1% high and 13% for 53 coordination numbers. No formation energy or thermal conductivity was compared. Those cases had ε∞ from VASP's finite field at one k-point, so the index and κ with our DFT code's ε∞ haven't been compared with measurements.", "properties": {"density": {"bar": "met", "least_change_taken_as_resolved": "12%"}, "Young's modulus": {"bar": "missed, with an error in a change of 21% (23% among films), against a bar of 11% and 64% for predicting no change", "least_change_taken_as_resolved": "26%"}, "refractive index": {"bar": "missed, with an error in a change of 4.1% among films, against a bar of 3.5% and 19% for predicting no change", "least_change_taken_as_resolved": "7%"}, "dielectric constant κ": {"bar": "missed, with an error in a change of 37% (45% among films), against a bar of 15% and 90% for predicting no change", "least_change_taken_as_resolved": "57%"}, "mean bond length": {"bar": "missed, with an error in a change of 2.7% among films, against a bar of 2% and 22% for predicting no change", "least_change_taken_as_resolved": "4%"}, "mean coordination number": {"bar": "missed, with an error in a change of 13% (15% among films), against a bar of 10% and 69% for predicting no change", "least_change_taken_as_resolved": "17%"}}}, "atoms_in_the_cell": {"O": 58, "Sn": 18, "Zn": 22}, "density_g_per_cm3": 6.242, "youngs_modulus_gpa": 107.662, "mean_coordination": 5.05, "mean_bond_length_angstrom": 2.037, "formation_energy_ev_per_atom": -1.675, "static_dielectric_constant": 15.994, "refractive_index": 2.14, "bulk_modulus_gpa": 109.106, "shear_modulus_gpa": 40.307, "electronic_dielectric_constant": 4.31, "hse06_gap_between_levels_at_gamma_ev": 2.197, "failures": [], "structure_from_the_learned_potential": {"cubic_cell_side_angstrom": 10.65, "positions_angstrom": {"O": [[4.812, 4.598, 9.109], [9.035, 0.249, 3.67], [0.164, 4.502, 2.154], [6.642, 9.426, 9.153], [3.322, 9.548, 10.405], [0.717, 1.979, 3.0], [2.612, 7.055, 2.005], [5.784, 0.52, 6.89], [9.272, 8.177, 8.502], [1.902, 5.777, 8.722], [10.313, 2.315, 0.295], [5.189, 7.481, 3.54], [1.047, 10.254, 1.769], [4.315, 8.76, 5.757], [8.621, 0.259, 6.62], [6.024, 9.108, 1.401], [10.449, 7.013, 2.603], [10.224, 5.429, 10.317], [6.704, 1.236, 1.243], [6.45, 10.595, 4.158], [2.337, 2.571, 10.146], [4.138, 5.82, 6.565], [8.291, 1.375, 9.072], [2.912, 2.991, 7.045], [1.939, 7.422, 4.783], [0.859, 7.826, 0.066], [5.321, 6.58, 0.706], [10.537, 3.12, 8.25], [7.934, 8.58, 3.243], [0.344, 10.633, 9.271], [1.379, 10.504, 4.995], [8.592, 3.211, 3.078], [9.859, 5.795, 7.581], [7.049, 6.533, 8.241], [2.432, 4.753, 0.802], [4.463, 8.093, 8.505], [7.354, 5.533, 2.821], [7.112, 8.433, 6.216], [3.035, 2.097, 2.026], [6.823, 5.618, 5.836], [3.49, 1.564, 4.611], [0.345, 2.282, 5.712], [8.846, 9.947, 0.912], [8.155, 7.112, 0.777], [3.468, 9.791, 2.785], [9.262, 5.406, 5.134], [9.688, 8.235, 5.623], [3.658, 5.034, 3.905], [1.154, 4.893, 5.481], [5.146, 1.561, 9.59], [7.775, 4.069, 0.385], [7.778, 3.819, 8.162], [5.774, 2.996, 6.753], [5.062, 3.781, 1.405], [8.535, 2.907, 5.722], [2.636, 0.551, 7.822], [6.068, 3.013, 3.947], [1.437, 8.215, 7.731]], "Sn": [[9.125, 3.445, 9.68], [5.594, 9.184, 7.329], [0.244, 6.926, 8.916], [6.62, 7.283, 2.134], [7.388, 10.374, 2.253], [2.115, 1.377, 6.118], [3.834, 6.897, 4.84], [7.555, 4.375, 4.449], [9.742, 2.016, 4.151], [2.382, 8.859, 1.297], [2.188, 0.585, 3.205], [8.278, 9.611, 5.063], [10.32, 4.129, 6.514], [5.951, 4.938, 7.531], [8.409, 6.883, 6.684], [1.297, 3.056, 1.283], [0.953, 6.103, 1.203], [7.475, 1.916, 7.286]], "Zn": [[5.062, 8.561, 10.348], [9.344, 10.183, 8.343], [4.212, 2.189, 0.41], [2.879, 4.338, 9.449], [3.105, 6.959, 7.881], [1.028, 8.725, 5.857], [5.5, 1.506, 5.09], [10.361, 0.332, 0.448], [0.356, 6.259, 4.31], [4.926, 9.405, 3.969], [8.93, 5.234, 1.59], [2.953, 4.383, 5.75], [6.89, 3.005, 1.922], [4.25, 3.28, 3.219], [5.997, 4.862, 10.618], [2.104, 9.65, 8.889], [9.486, 8.348, 1.728], [4.351, 1.937, 7.961], [3.971, 5.591, 1.816], [6.71, 0.571, 10.029], [7.717, 7.777, 9.674], [1.145, 1.722, 8.92]]}}, "structure_relaxed_by_dft": {"cubic_cell_side_angstrom": 10.62, "positions_angstrom": {"O": [[4.791, 4.602, 9.076], [9.012, 0.257, 3.658], [0.204, 4.476, 2.167], [6.636, 9.388, 9.125], [3.325, 9.575, 10.412], [0.714, 1.962, 2.97], [2.609, 7.026, 2.024], [5.767, 0.512, 6.882], [9.243, 8.143, 8.48], [1.873, 5.721, 8.634], [10.307, 2.323, 0.279], [5.187, 7.466, 3.549], [1.02, 10.195, 1.786], [4.282, 8.729, 5.758], [8.6, 0.254, 6.599], [6.004, 9.102, 1.409], [10.386, 6.966, 2.569], [10.199, 5.396, 10.281], [6.646, 1.247, 1.251], [6.436, 10.577, 4.158], [2.36, 2.532, 10.113], [4.135, 5.805, 6.529], [8.302, 1.358, 9.051], [2.876, 2.982, 7.063], [1.91, 7.425, 4.744], [0.884, 7.789, 0.049], [5.306, 6.589, 0.692], [10.512, 3.114, 8.221], [7.924, 8.561, 3.237], [0.362, 10.582, 9.237], [1.351, 10.477, 4.986], [8.582, 3.227, 3.05], [9.798, 5.76, 7.574], [7.005, 6.522, 8.22], [2.433, 4.746, 0.756], [4.402, 8.096, 8.509], [7.303, 5.516, 2.815], [7.078, 8.414, 6.199], [3.047, 2.07, 2.025], [6.793, 5.615, 5.812], [3.473, 1.56, 4.614], [0.347, 2.279, 5.688], [8.808, 9.948, 0.898], [8.139, 7.1, 0.788], [3.456, 9.754, 2.797], [9.229, 5.384, 5.109], [9.653, 8.2, 5.606], [3.63, 5.017, 3.882], [1.159, 4.893, 5.472], [5.196, 1.589, 9.544], [7.762, 4.083, 0.384], [7.742, 3.805, 8.148], [5.748, 2.985, 6.722], [5.045, 3.786, 1.385], [8.494, 2.889, 5.704], [2.685, 0.507, 7.782], [6.048, 3.006, 3.932], [1.428, 8.186, 7.707]], "Sn": [[9.121, 3.489, 9.656], [5.564, 9.15, 7.325], [0.246, 6.898, 8.876], [6.601, 7.275, 2.134], [7.361, 10.366, 2.257], [2.101, 1.363, 6.117], [3.797, 6.879, 4.804], [7.52, 4.359, 4.437], [9.717, 2.023, 4.126], [2.383, 8.829, 1.305], [2.177, 0.576, 3.208], [8.254, 9.586, 5.05], [10.293, 4.122, 6.487], [5.934, 4.915, 7.502], [8.372, 6.87, 6.668], [1.329, 3.04, 1.268], [0.961, 6.077, 1.196], [7.452, 1.898, 7.284]], "Zn": [[5.047, 8.541, 10.337], [9.309, 10.151, 8.335], [4.239, 2.168, 0.407], [2.872, 4.299, 9.375], [3.094, 6.927, 7.835], [1.011, 8.708, 5.851], [5.471, 1.511, 5.089], [10.339, 0.341, 0.441], [0.336, 6.255, 4.298], [4.914, 9.387, 3.988], [8.914, 5.233, 1.628], [2.951, 4.361, 5.753], [6.872, 3.02, 1.904], [4.234, 3.268, 3.209], [5.99, 4.867, 10.573], [2.133, 9.605, 8.871], [9.472, 8.355, 1.718], [4.33, 1.905, 7.939], [3.971, 5.56, 1.79], [6.726, 0.553, 10.016], [7.689, 7.741, 9.657], [1.128, 1.71, 8.91]]}}, "run_times": ["r²SCAN response to a field in our DFT code, 4 runs (98 atoms): 26 to 29 s each on one H100."]}